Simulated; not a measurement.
{"formula": "La5Nb2O12", "space_group": "C2/m", "property": "surface energy and band edges", "of": {"face": "(1 0 0)", "termination": "2 La, with 4 O at 0.43 Å beneath it as cut"}, "method": {"name": "r²SCAN on a slab, with HSE06 for the band edges that are marked so", "program": "dft", "known_error": "Magnets with a gap are untested, and on ten faces of other crystals ionisation energies were on average 0.8 eV too low in r²SCAN and 0.4 eV off in HSE06, and up to 1.7 and 1.1 too low."}, "notes": ["The slab was started in the crystal's magnetic order, and no other was tried at the face.", "The band edges are the crystal's own, and leave out the face's states in the gap.", "The cut breaks 16.6 La–O (2.42 to 2.46 Å) bonds per nm², for the two new faces together.", "The slab's atoms weren't shaken in DFT, so any distortion that orders the orbitals at the face may have been missed. In our tests with a U on six faces whose ions have a choice of orbitals, shaking lowered two surface energies, by 12 and 23%.", "The slab is bare and stoichiometric. A learned potential (PET-OMat) chose its cut and starting positions, from which r²SCAN relaxed it, with its middle held. A reconstruction may have been missed.", "The remaining notes are on the crystal's structure and ground state.", "r²SCAN can choose the wrong magnetic order, or give one to a crystal that really has none."], "caution": "Some of these results are doubtful; see the notes after them.", "structure": {"cell": {"a": 12.962, "b": 6.118, "c": 7.857, "beta": 107.49}, "sites": [["La", "2a", 0, 0, 0], ["La", "4i", 0.3078, 0, 0.1408], ["La", "4i", 0.3085, 0, 0.6691], ["Nb", "4h", 0, 0.2334, 0.5], ["O", "4i", 0.0016, 0, 0.6853], ["O", "4i", 0.4989, 0, 0.6723], ["O", "8j", 0.1561, 0.2496, 0.0789], ["O", "8j", 0.1577, 0.261, 0.5776]], "relaxed_in": "r²SCAN", "starting_structure": "a calculated one from the Alexandria database", "slab": {"atoms": 114, "thickness_A": 18.5, "surface_cell": {"a": 9.96, "b": 9.96, "gamma": 104.2}}}, "values": {"surface_energy_J_per_m2": 1.21, "ionisation_energy_eV": 1.63, "electron_affinity_eV": 0.63, "ionisation_energy_hse06_eV": 2.06, "electron_affinity_hse06_eV": 0.21, "gap_at_face_eV": 0.7, "empty_surface_states_below_conduction_bottom_eV": 0.29, "tensile_surface_stress_averaged_over_directions_N_per_m": 0.2, "outer_atoms_move_out_from_slab_middle_A": {"La": -0.24}}, "ground_state": {"method": "r²SCAN", "program": "dft", "energy_above_hull_meV_per_atom": 13, "magnetic_order": "antiferromagnetic"}, "notes_on_the_results": {"notes": ["The ionisation energy lies outside the usual range, so it may be wrong.", "The lowest of the face's empty states lies only 0.93 eV under the vacuum level, and so may reach well outside the face.", "The remaining notes are on the crystal's structure and ground state.", "Where a spin is spread over several atoms, as here, the gap in r²SCAN was typically about half of HSE06's in our tests."]}, "run_times": {"this_property": ["The learned potential PET-OMat, first guess at the structure, which DFT may not use (38 atoms): 12 s on 4 vCPUs (AMD EPYC).", "The learned potential PET-OMat, screening and relaxations of candidate slabs, 5 runs: from 78 s (at most 96 atoms, 1 face) to 7.7 min (at most 200 atoms, 7 faces) on 16 vCPUs (AMD EPYC), summing to 18 min.", "r²SCAN relaxation in a fixed cell, 6 runs (spin-polarised, cell with vacuum): from 81 s (76 atoms, 4 k-points, 6 steps) to 14 min (114 atoms, 24 k-points, 8 steps) on 16 vCPUs (AMD EPYC), summing to 30 min.", "r²SCAN relaxation in a fixed cell, 2 runs (4 k-points, spin-polarised, cell with vacuum): 4.9 min (152 atoms, 8 steps) and 9.6 min (228 atoms, 10 steps) on 32 vCPUs (AMD EPYC).", "r²SCAN single point, 16 runs: from 18 s (38 atoms, 24 k-points, spin-polarised) to 11 min (114 atoms, 48 k-points, spin-polarised, cell with vacuum) on 16 vCPUs (AMD EPYC), summing to 39 min.", "r²SCAN single point (114 atoms, 40 k-points, spin-polarised, cell with vacuum): 7.7 min on 32 vCPUs (AMD EPYC).", "r²SCAN single point with band energies, 3 runs (spin-polarised): from 13 s (38 atoms, 18 k-points, bands at 1 k-point) to 16 min (228 atoms, 6 k-points, bands at 14 k-points, cell with vacuum) on 16 vCPUs (AMD EPYC), summing to 20 min.", "HSE06 single point with band energies (38 atoms, 18 k-points, bands at 5 k-points, spin-polarised): 1.7 min on 32 vCPUs (AMD EPYC).", "HSE06 single point, 2 runs (76 atoms, spin-polarised, cell with vacuum): 1.9 h (4 k-points) and 2.9 h (9 k-points) on 32 vCPUs (AMD EPYC).", "Together these used 194 vCPU-hours.", "These runs were for 4 cuts of its faces together."]}}